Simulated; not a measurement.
{"formula": "Cd3ZnO4", "space_group": "Pmn2_1", "property": "point defect", "of": {"defect": "Cd vacancy", "site": ["Cd", "2a", 0, 0.1581, 0]}, "method": {"name": "r²SCAN supercell at one k-point, searched from several starting structures in PBEsol, corrected for its size, and set against HSE06's band edges", "program": "VASP 6.6.1, with our DFT code for the band edges and the permittivity, and pydefect 0.10.1 for the correction", "known_error": "This sort of defect wasn't checked systematically, but donors' levels deeper than 0.1 eV were 0.4 eV from measured ones on average, and anion vacancies' 0.6 eV, and localised holes were up to 0.8 eV too deep; formation energies were 0.5 eV off for Schottky and Frenkel pairs, nearly all in halides, and a like calculation of neutral oxygen vacancies was 0.8 eV off."}, "notes": ["At a charge of 0 or above, the vacancy's holes can bond the anions around it in many ways. So further starting structures brought those anions together, or moved one towards the empty site. The most promising new structures, if any, were also relaxed in r²SCAN, and count where it finds them clearly lower. A still lower one isn't ruled out.", "Only the nearest neighbours are listed, so longer bonds may be left out.", "The remaining notes are on the crystal's structure and ground state.", "The gap of an oxide of Zn, Cd, In or tetravalent Sn in r²SCAN is often half the real one."], "caution": "Some of these results are doubtful; see the notes after them.", "values": {"host_band_gap_eV": 1.3, "stable_charges": [2, -1, -2], "further_charges_may_be_stable": true, "transition_levels": [{"charges": "+2/-1", "above_valence_band_eV": 0.62, "below_conduction_band_eV": 0.68}, {"charges": "-1/-2", "above_valence_band_eV": 0.91, "below_conduction_band_eV": 0.39, "kind": "hole localised at the defect"}], "formation_energy_with_fermi_level_at_valence_band_top_eV": {"+2": 3.1, "+1": 3.9, "0": 4.88, "-1": 4.96, "-2": 5.87}, "formation_energy_with_fermi_level_in_mid_gap_eV": 4.31, "growth_for_these_energies": {"favours_the_defect": "most", "chemical_potentials_from_elements_at_0_K_eV": {"Cd": -1.41}, "in_equilibrium_with": ["the phases into which the crystal would decompose, in its place", "O₂ gas at 1000 K and 1 bar", "solid CdO from the Materials Project"]}, "opposite_growth": {"chemical_potentials_from_elements_at_0_K_eV": {"Cd": 0.0}, "in_equilibrium_with": ["the phases into which the crystal would decompose, in its place", "elemental Cd"], "adds_to_formation_energy_eV": 1.41}, "unpaired_electrons": {"+2": 0, "-1": 1, "-2": 0}, "capture_of_a_carrier": {"charge_before": 1, "captures": "hole", "zero_phonon_line_eV": 0.8, "relaxation_energy_eV": 1.03, "mean_phonon_energy_meV": null, "huang_rhys_factor": null, "classical_barrier_to_nonradiative_capture_eV": null, "emission_peak_if_radiative_eV": null, "emission_width_at_300_K_eV": null}}, "structure": {"cell": {"a": 7.052, "b": 6.117, "c": 5.57}, "sites": [["Cd", "2a", 0, 0.1581, 0], ["Cd", "4b", 0.2477, 0.3307, 0.498], ["Zn", "2a", 0, 0.8292, 0.4963], ["O", "2a", 0, 0.1361, 0.6028], ["O", "2a", 0, 0.8259, 0.1433], ["O", "4b", 0.233, 0.6771, 0.6003]], "relaxed_in": "r²SCAN", "starting_structure": "a calculated one from the Alexandria database"}, "ground_state": {"method": "r²SCAN", "program": "our DFT code", "energy_above_hull_meV_per_atom": 62, "magnetic_order": "none"}, "notes_on_the_results": {"notes": ["Charges from +4 to −2 were calculated, in a supercell of 64 atoms whose images lie 10.9 Å apart. There, at one mean-value k-point, away from Γ, VASP relaxed 23 defect structures with PBEsol, and then, with r²SCAN, the best at each charge that the defect held. A relaxation stops, often at its first step in the second functional, once it is predicted to gain under 4 meV more in the first or 8 meV in the second, and that gain is counted. One that runs out of steps may have up to 50 meV left. The size correction (after Kumagai and Oba) uses a static permittivity of 10.8 to 11.8 by axis, from our DFT code's perturbation theory with r²SCAN. That functional gives this crystal a direct gap of only 0.27 eV, so the permittivity is a rough one, from a coarse k-mesh that avoids the points of high symmetry. Of two sites it is on the one that is lowest at a charge of −2, by 0.18 eV in PBEsol. Its other charges were started only there, and on another site its levels may differ.", "Aligned by the mean electrostatic potential, HSE06's valence-band top lies 0.73 eV below r²SCAN's, and its conduction-band bottom 0.31 eV above r²SCAN's, whose gap is 0.26 eV with the supercell's settings. Unless it is said below, a deep level stays put while those edges move, so its depth changes by that edge's shift.", "The level (+2/−1) takes more than one electron at once (negative U), and there the charge +1 lies 0.18 eV higher and 0 lies 0.54 eV higher. At the level (−1/−2) the hole is localised on a single O (one with 2 Cd and 1 Zn neighbours). Its energy is taken from the orbital that it empties, in the distorted cell with that orbital filled, since r²SCAN would spread it out, and moves with the valence-band top from r²SCAN to HSE06.", "At a charge of −2, its 4 nearest O (at first 2.18 to 2.22 Å away) move by 0.2 to 0.6 Å outwards. At a charge of +2, one O atom nearby moves 2.6 Å, into the empty site, and then has 2 O at 1.49 Å. At a charge of −1 the defect has the localised hole. 55% of its orbital is on one O, with 9% on one Zn and 9% on another O nearby. The first O's bond to Zn, of 1.90 Å, lengthens by 0.02 Å, and its 2 bonds to Cd, of 2.14 Å, lengthen by 0.06 Å.", "At a charge of 0 it or the atoms near it can rearrange, but the best such structure that was found misses being stable by 0.54 eV where it comes nearest: one O atom nearby moves 2.0 Å, and then has 1 O at 1.52 Å.", "These energies put the crystal 62 meV per atom above its competing phases of other formulas, so it is taken as level with them, which narrows the chemical potentials' range or fixes them.", "At a charge of +1 the defect can capture a hole from the valence-band top, which frees 0.80 eV. The atoms then rearrange, by 21.1 amu^½ Å in mass-weighted distance, and give 1.03 eV to phonons, which is more than that, so it gives off no light. An atom moves by 1.5 Å or more, so that distance is too long if a like site lies nearer. By the forces that set off that motion, the phonons' mean energy is 8 meV, and so the Huang–Rhys factor is 126. The two states' parabolas cross 0.01 eV up, which is the classical barrier to capture without light. Any error in HSE06's gap passes into these energies. This capture is at the level (+2/+1), 0.80 eV above the valence-band top and 0.50 eV below the conduction-band bottom. That isn't among the levels above, since the state at a charge of +1 misses being stable by 0.18 eV where it comes nearest. In that state, with one unpaired electron and 87% of the atoms' spin on two O, one O atom nearby moves 2.1 Å, into the empty site, and then has 1 O at 1.37 Å. One pair of parabolas doesn't describe so long a move, so the phonons' energy, the Huang–Rhys factor and the barrier can't be trusted. In our tests in GaN, this method's emission peaks were 0.15 to 0.9 eV too low.", "These further numbers aren't settled. A state at a charge of +3 isn't counted, since this method can't put a further, loosely held hole on the same footing as the trapped first one. If it is counted, then by r²SCAN's own states, at +3, +2, +1, 0, −1 and −2, without the trapped one, (+3/+2) lies 0.10 eV above the valence-band top.", "O₂ is taken as no richer than at 1000 K and 1 bar, and all else is at 0 K. No growth is in equilibrium with so unstable a crystal. Its own atoms' chemical potentials are on average 0.06 eV higher than those that are used, and one element's may be many times that, which would shift the formation energies, but not the levels."]}, "run_times": {"this_property": ["Our DFT code, r²SCAN single point (16 atoms, 48 k-points): 9 s on 4 vCPUs (AMD EPYC 9R45).", "Our DFT code, HSE06 single point (16 atoms, 64 k-points): 3.6 min on 16 vCPUs (AMD EPYC 7R43).", "Our DFT code, r²SCAN single point with band energies (16 atoms, 72 k-points, bands at 4 k-points): 23 s on 4 vCPUs (Intel Xeon 6975P-C).", "Our DFT code, r²SCAN DFPT permittivity and Born charges with their ground state (16 atoms, 36 k-points): 8.4 min on 4 vCPUs (AMD EPYC 9R45).", "Our DFT code, r²SCAN DFPT Γ-point phonons with their ground state (16 atoms, 36 k-points): 23 min on 16 vCPUs (AMD EPYC).", "pydefect, finite-size charge corrections, 32 runs: 2 to 4 s each on 4 vCPUs, summing to 81 s.", "Its runs, timed or not, include those on the perfect crystal, and any on an element, but not those behind its hull of competing phases."]}}